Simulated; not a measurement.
{"fragment": "Ni(CH3N(CH3)CH2C(CH3)O)", "formula": "NiC5H11NO", "face": "NiSi₂(111)", "about": "Part of a network of reactions for the thermal atomic layer deposition of NiSi2 on itself. The slab was cut from the crystal at rev-vdW-DF2's lattice (a = 5.437 Å), and is 10.9 Å thick, with its lowest 50% of atoms held and Si outermost. In rev-vdW-DF2 it had the lowest surface energy of 18 endings of 9 low-index faces that aren't polar, each in its smallest cell, at chemical potentials midway between those of the film's equilibria with its two neighbouring solids. In rev-vdW-DF2's tests of this slab with Cl, CO and an adatom, a finer k-mesh than the energies' moved an energy of adsorption by up to 0.02 eV (2.5%), a wider cell (where the site was the same) by 0.009 eV (1.1%), and more held layers by 0.01 eV (1.2%), where the percentages are of those energies' mean size.", "method": "Plane-wave PAW DFT. rev-vdW-DF2 made the structures and vibrations, from starts that learned potentials proposed, and r²SCAN+rVV10, optB88-vdW and RPBE are single points on those structures. optB88-vdW is close kin to rev-vdW-DF2, so their agreement shows little, and RPBE has no dispersion, so it binds large fragments too weakly. A star marks what is adsorbed. Each fragment is alone in its cell on a clean face, where a film that grows is crowded and rough. Energies are electronic, with no zero-point energy unless they say so. The slab is Ni36Si72, with its lowest 54 atoms held, in a cell of 1.15 nm² by 27.5 Å, with a dipole correction. Its k-mesh is 2×2 shifted for structures and 3×3 shifted for energies, which are extrapolated from a Gaussian smearing of 0.2 eV. Each energy had a search for lower electronic states. rev-vdW-DF2's also tested for a magnet, and the other methods have spin only where it found one. Free molecules and solids were relaxed in rev-vdW-DF2 too, in cells and meshes of their own, and each method has one cutoff for them and the slab. Atoms count as bonded within 1.22 times the sum of their covalent radii plus 0.1 Å, and hollows of different stacking aren't told apart. Wavenumbers are with the slab held still, so by the reduced mass the stretch of a bond to one of its atoms is too low, by up to about half where that atom is much the lighter.", "search": "The learned potential PET-MAD relaxed 112 starts, which were made by docking it at random sites. It then tried 96 changes to the lowest. Another learned potential relaxed 144 more starts. DFT relaxed 3 of the proposed structures.", "known_errors": ["Against 9 binding energies of H, O and small molecules on Ru, Rh and Ir, derived from measurements, the mean absolute error was 0.33 eV (29% of the mean size) in rev-vdW-DF2, 0.49 (43%) in r²SCAN+rVV10, 0.33 (29%) in optB88-vdW and 0.29 (25%) in RPBE. In rev-vdW-DF2, all of them were too strong. RPBE's error is mostly that of NH₃ and two alkanes, which it binds too weakly or not at all. In rev-vdW-DF2, 7 differences between them of over 0.2 eV (0.61 on average) were 25% off, and 100% had the right sign. So rev-vdW-DF2 missed our pass mark (0.2 eV and 25%, with differences under 50% off and 85% right in sign). Trends between faces are barely tested. No measured case had a halogen, a precursor or a large ligand, or was on Mo or a compound.", "In all 26 whole reactions that were checked against tabulated enthalpies (of metal halides, carbonyls and RuO₄), all four methods put the way from the gaseous precursor to the film too far uphill, by a mean 1.6 to 1.9 eV a molecule (47% to 57% of the mean size). Their spread doesn't show this error, and how it's shared among the steps is unknown.", "A random 75 early fragments were searched again, about three times as hard and from another seed. In rev-vdW-DF2 that found a state over 0.1 eV lower (3% of a mean formation energy) in 6 of them, by at most 0.8 eV. The larger ones among them had had about 50 to 65 starts on PET-MAD, where later ones have 112."], "formation_energy_eV": {"reaction": "Ni(solid) + 5 CH4(g) + H2O(g) + NH3(g) → Ni(CH3N(CH3)CH2C(CH3)O)* + 7 H2(g)", "rev-vdW-DF2": 3.12, "r²SCAN+rVV10": 3.67, "optB88-vdW": 2.98, "RPBE": 5.48, "range": "2.50 eV, 66% of their mean size (0.69 eV without RPBE)", "signs": "agree"}, "in_rev-vdW-DF2": {"bonded": "Ni to 3 Ni and 4 Si; O to 1 Si; N to 1 Si", "bonds_to_the_slab_Å": {"Ni1–Si(s)": [2.19, 2.24, 2.26, 2.32], "Ni1–Ni(s)": [2.52, 2.55, 2.62], "O7–Si(s)": [1.69], "N11–Si(s)": [2.11]}, "own_bonds_Å": {"Ni1–C6": 1.99, "C2–C6": 1.52, "C6–O7": 1.49, "C6–C8": 1.53, "C8–N11": 1.51, "N11–C12": 1.48, "N11–C16": 1.49}, "bader_charge_e": -1.4, "bader_charges_e": {"Ni1": -0.34, "C2": 0.04, "C6": 0.23, "O7": -1.27, "C8": 0.27, "N11": -1.08, "C12": 0.28, "C16": 0.28}, "work_function_eV": {"clean": 4.74, "with_it": 3.9}, "d_band_centre_of_the_bonded_atoms_when_clean_eV": -2.67, "largest_move_of_a_slab_atom_Å": 0.32, "poses_and_their_eV_above_it_on_the_structures_mesh": [["Ni to 3 Ni and 4 Si; O to 1 Si; N to 1 Si", 0.0], ["Ni to 3 Ni and 4 Si; C to 1 Si; O to 1 Si", 0.21], ["Ni to 3 Ni and 4 Si; C to 1 Si; O to 1 Si; N to 1 Si", 0.44]], "structure_Å": "Ni1 0.00 0.00 0.53; C2 0.95 -0.36 3.30; H3 1.70 -1.06 2.89; H4 1.39 0.11 4.20; H5 0.07 -0.95 3.61; C6 0.60 0.70 2.28; O7 1.87 1.43 1.99; C8 -0.40 1.75 2.79; H9 -0.38 1.81 3.90; H10 -0.10 2.73 2.39; N11 -1.84 1.56 2.39; C12 -2.62 2.74 2.84; H13 -2.20 3.64 2.37; H14 -2.56 2.83 3.93; H15 -3.66 2.62 2.53; C16 -2.43 0.34 3.00; H17 -3.48 0.25 2.68; H18 -1.88 -0.54 2.64; H19 -2.38 0.40 4.10; Si(s) 0.01 0.08 -1.66; Ni(s) -1.93 -1.03 -0.72; Ni(s) 0.01 2.29 -0.75; Ni(s) 1.95 -1.03 -0.74; Si(s) -1.88 1.24 0.31; Si(s) 0.01 -2.20 0.08; Si(s) 1.95 1.23 0.32"}, "run_times": ["a search for a fragment's poses with the learned potential PET-MAD (127 atoms): 1,040 s on 16 vCPUs (AMD EPYC).", "relaxations with a learned potential, and not DFT (127 atoms): 31 s on one shared H100.", "rev-vdW-DF2 relaxation of a slab, 4 runs (108 to 127 atoms): 33 to 254 s each on 16 vCPUs (AMD EPYC, Intel Xeon).", "rev-vdW-DF2 single point on a slab, with a search for lower electronic states, 3 runs (108 to 127 atoms): 26 to 305 s each on 16 vCPUs (AMD EPYC).", "r²SCAN+rVV10 single point on a slab, with a search for lower electronic states, 2 runs (108 to 127 atoms): 128 to 174 s each on 16 vCPUs (AMD EPYC).", "optB88-vdW single point on a slab, with a search for lower electronic states, 2 runs (108 to 127 atoms): 47 to 332 s each on 16 vCPUs (AMD EPYC, Intel Xeon).", "RPBE single point on a slab, with a search for lower electronic states, 2 runs (108 to 127 atoms): 45 to 158 s each on 16 vCPUs (AMD EPYC, Intel Xeon).", "rev-vdW-DF2 force constants of an adsorbate by finite differences in the DFT code, 4 runs (127 atoms): 354 to 635 s each on 16 vCPUs (AMD EPYC)."]}